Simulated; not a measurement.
{"formula": "Ba2Sr2CaTi5O15", "space_group": "Pm", "property": "relaxed structure and formation energy", "method": {"name": "r²SCAN", "program": "dft", "known_error": "On oxides and halides in our tests, it missed measured formation enthalpies by 0.07 eV per atom and volumes by 1% on average. Its competing phases and elements may have used any of our builds. Put on one zero, their energies agreed within 0.13 meV per atom in nine of ten, but about one magnetic run in fifty ended in another state."}, "notes": ["The hull is built from a list of measured and predicted phases of these elements, in the same method. Most of those were relaxed by a learned potential and then loosely by DFT, which in a few left the potential's cell as it was.", "In our tests the cohesive energies of 22 transition metals missed by 0.4 eV per atom on average, and a compound carries its elements' errors in proportion.", "A label such as Ba1 counts that element's sites, in the structure's order.", "Our list of phases has no other structure of this formula, so none was compared.", "The gap in r²SCAN is typically 20 to 30% too narrow, by our tests."], "values": {"formation_energy_eV_per_atom": -3.417, "energy_above_hull_meV_per_atom": 17, "cohesive_energy_eV_per_atom": 6.45, "band_gap_eV": 2.34, "gap_is_direct": false, "least_direct_gap_eV": 2.69, "density_g_per_cm3": 5.23, "volume_Å3_per_atom": 12.3, "magnetic_order": "none", "dimensions_of_bonding": 3, "is_polar": true, "nearest_neighbours_Å": {"Ti–O": 1.81, "Ca–O": 2.47, "Sr–O": 2.66, "Ba–O": 2.75}, "neighbours": {"Ba1 and Ba2": "12 O at 2.75 to 2.95 Å [BaO₁₂ cuboctahedron]", "Sr1 and Sr2": "12 O at 2.66 to 3.02 Å [SrO₁₂ cuboctahedron]", "Ca": "12 O at 2.47 to 3.08 Å [CaO₁₂ cuboctahedron]", "Ti1, Ti2, Ti3 and Ti5": "6 O at 1.83 to 2.19 Å [TiO₆ octahedron, uneven bonds, angles 82 to 97°]", "Ti4": "6 O (1 at 1.81, 4 at 1.96 and 1 at 2.24 Å) [TiO₆ octahedron, uneven bonds, angles 83 to 95°]", "O1": "2 Ti at 1.97 Å (169° apart), 1 Sr at 2.68 Å, 2 Ba at 2.78 and 2.84 Å and 1 Ca at 3.08 Å", "O2 and O8": "2 Ti at 1.94 to 2.06 Å (171 to 172° apart), 2 Sr at 2.66 to 2.87 Å and 2 Ba at 2.79 to 2.91 Å", "O3": "2 Ti at 1.97 Å (169° apart), 1 Ca at 2.47 Å, 2 Sr at 2.72 and 2.92 Å and 1 Ba at 2.95 Å", "O4": "2 Ti at 1.96 Å (171° apart), 2 Sr at 2.68 and 2.85 Å, 1 Ba at 2.79 Å and 1 Ca at 3.02 Å", "O5": "2 Ti at 1.97 Å (170° apart), 1 Ca at 2.49 Å, 2 Ba at 2.81 and 2.94 Å and 1 Sr at 2.87 Å", "O6": "2 Ti at 2.00 and 2.03 Å (173° apart) and 4 Ba (2 at 2.76 and 2 at 2.85 Å)", "O7, O9 and O13": "2 Ti (1 at 1.84 to 1.86 and 1 at 2.17 to 2.24 Å) (175 to 177° apart), 2 Sr at 2.69 to 2.74 Å and 2 Ba at 2.82 to 2.85 Å", "O10": "2 Ti at 1.92 and 1.96 Å (172° apart) and 4 Sr (2 at 2.71 and 2 at 2.88 Å)", "O11": "2 Ti at 1.81 and 2.12 Å (180° apart), 2 Ca at 2.77 Å and 2 Sr at 2.78 Å", "O12": "2 Ti at 1.93 and 1.96 Å (165° apart), 2 Ca at 2.50 Å and 2 Sr at 3.02 Å", "O14": "2 Ti at 1.92 and 1.96 Å (170° apart), 2 Ba at 2.75 Å and 2 Ca at 3.03 Å", "O15": "2 Ti at 1.83 and 2.15 Å (180° apart), 2 Ca at 2.76 Å and 2 Ba at 2.81 Å"}, "shortest_distances_of_other_pairs_Å": {"Ca–Ti": 3.29, "Sr–Ti": 3.38, "Ba–Ti": 3.4, "Sr–Ca": 3.85, "Ti–Ti": 3.85, "Ba–Sr": 3.89, "Ba–Ba": 3.92, "Sr–Sr": 3.92, "Ca–Ca": 3.92, "Ba–Ca": 3.95}, "lowest_mixture_of_other_formulas": [{"formula": "BaTiO3", "space_group": "R3m", "share_of_atoms": 0.4, "formation_energy_eV_per_atom": -3.408, "structure_is_from": "the Materials Project"}, {"formula": "SrTiO3", "space_group": "I4/mcm", "share_of_atoms": 0.4, "formation_energy_eV_per_atom": -3.454, "structure_is_from": "the Materials Project"}, {"formula": "CaTiO3", "space_group": "Pnma", "share_of_atoms": 0.2, "formation_energy_eV_per_atom": -3.447, "structure_is_from": "the Materials Project"}], "energy_above_that_mixture_meV_per_atom": 17}, "structure": {"cell": {"a": 8.803, "b": 3.916, "c": 8.921, "beta": 88.94}, "sites": [["Ba", "1a", 0, 0, 0], ["Ba", "1a", 0.2025, 0, 0.3991], ["Sr", "1a", 0.3994, 0, 0.7926], ["Sr", "1a", 0.599, 0, 0.19], ["Ca", "1a", 0.7883, 0, 0.5757], ["Ti", "1b", 0.0929, 0.5, 0.6942], ["Ti", "1b", 0.3037, 0.5, 0.089], ["Ti", "1b", 0.5015, 0.5, 0.4948], ["Ti", "1b", 0.6967, 0.5, 0.8871], ["Ti", "1b", 0.8947, 0.5, 0.2972], ["O", "1a", 0.1094, 0, 0.7061], ["O", "1a", 0.3115, 0, 0.1036], ["O", "1a", 0.517, 0, 0.5089], ["O", "1a", 0.7003, 0, 0.9046], ["O", "1a", 0.8968, 0, 0.3156], ["O", "1b", 0.1037, 0.5, 0.2057], ["O", "1b", 0.212, 0.5, 0.9056], ["O", "1b", 0.3102, 0.5, 0.6056], ["O", "1b", 0.419, 0.5, 0.3048], ["O", "1b", 0.5052, 0.5, 1.0025], ["O", "1b", 0.6074, 0.5, 0.7058], ["O", "1b", 0.7124, 0.5, 0.4205], ["O", "1b", 0.7968, 0.5, 0.1163], ["O", "1b", 0.9047, 0.5, 0.8061], ["O", "1b", 1.0014, 0.5, 0.5123]], "relaxed_in": "r²SCAN", "before_relaxation": {"source": "a calculated one from the Materials Project", "space_group": "Pm", "cell": {"a": 8.88, "b": 3.971, "c": 8.888, "beta": 90.02}, "sites": [["Ba", "1a", 0, 0, 0], ["Ba", "1a", 0.2021, 0, 0.4001], ["Sr", "1a", 0.4021, 0, 0.7993], ["Sr", "1a", 0.6015, 0, 0.2001], ["Ca", "1a", 0.8009, 0, 0.5998], ["Ti", "1b", 0.0994, 0.5, 0.6992], ["Ti", "1b", 0.3059, 0.5, 0.098], ["Ti", "1b", 0.5062, 0.5, 0.5022], ["Ti", "1b", 0.6989, 0.5, 0.8966], ["Ti", "1b", 0.8959, 0.5, 0.3036], ["O", "1a", 0.0981, 0, 0.6989], ["O", "1a", 0.3089, 0, 0.0961], ["O", "1a", 0.5104, 0, 0.5031], ["O", "1a", 0.6966, 0, 0.8947], ["O", "1a", 0.8926, 0, 0.307], ["O", "1b", 0.1012, 0.5, 0.2006], ["O", "1b", 0.2057, 0.5, 0.8971], ["O", "1b", 0.3043, 0.5, 0.6039], ["O", "1b", 0.409, 0.5, 0.2973], ["O", "1b", 0.5016, 0.5, 0.9972], ["O", "1b", 0.6039, 0.5, 0.6986], ["O", "1b", 0.7023, 0.5, 0.4043], ["O", "1b", 0.7943, 0.5, 0.1028], ["O", "1b", 0.8968, 0.5, 0.7933], ["O", "1b", 0.9933, 0.5, 0.504]]}}, "notes_on_the_results": {"notes": ["DFT reaches this structure both by itself and after a learned potential has taken the relaxation's first steps. No distortion of lower symmetry was looked for, except any that an order of spins or orbitals brings, so the crystal may be unstable against one.", "Through its 12 O, each Ba shares faces with 3 Ba, 2 Sr, 1 Ca and 8 Ti, and corners with 3 Ba, 6 Sr and 3 Ca. Through its 12 O, each Sr shares faces with 2 Ba, 3 Sr, 1 Ca and 8 Ti, and corners with 6 Ba, 3 Sr and 3 Ca. Through its 12 O, Ca shares faces with 2 Ba, 2 Sr, 2 Ca and 8 Ti, and corners with 6 Ba and 6 Sr. Through their 6 O, Ti1 and Ti5 each share faces with 4 Ba, 2 Sr and 2 Ca, and corners with 6 Ti (Ti–O–Ti 165 to 180°). Through its 6 O, Ti2 shares faces with 4 Ba and 4 Sr, and corners with 6 Ti (Ti–O–Ti 171 to 177°). Through their 6 O, Ti3 and Ti4 each share faces with 2 Ba, 4 Sr and 2 Ca, and corners with 6 Ti (Ti–O–Ti 165 to 180°).", "The formation energy is relative to bcc Ba, fcc Sr (ferromagnetic in r²SCAN, unlike the real metal; the moments lower that metal by about 8 meV per Sr atom), fcc Ca, ω-Ti (lower in r²SCAN than its usual form) and O₂ molecules.", "No moments survive from a start with parallel spins.", "The band gap is indirect, from the zone-boundary point k = (0.5, 0.5, 0.5) to Γ. The least direct gap lies at a point near k = (0.33, 0, 0.5). Here k is in the reciprocal axes of the conventional cell."]}, "run_times": {"relaxation_and_ground_state": ["The learned potential PET-MAD, first guess at the structure, which DFT may not use (25 atoms): 18 s on 4 vCPUs (AMD EPYC).", "r²SCAN single point, 3 runs (25 atoms): from 16 s (36 k-points, spin-polarised) to 21 s (126 k-points) on 16 vCPUs (AMD EPYC), summing to 53 s.", "r²SCAN relaxation, 2 runs (25 atoms, 8 steps): 15 s (24 k-points) and 23 s (36 k-points) on 16 vCPUs (AMD EPYC).", "r²SCAN single point with band energies, 3 runs (25 atoms, 36 k-points): from 15 s (bands at 20 k-points) to 33 s (bands at 81 k-points) on 16 vCPUs (AMD EPYC), summing to 66 s.", "r²SCAN single point with band energies, 2 runs (25 atoms, 36 k-points, bands at 10 k-points): 32 to 33 s each on 4 vCPUs (AMD EPYC).", "Together these used 47 vCPU-minutes."]}}